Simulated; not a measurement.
{"formula": "GaSbS3", "space_group": "Pnma", "property": "band gap under pressure", "method": {"name": "r²SCAN+rVV10, from cells of slightly less and more volume with the shape and atoms relaxed, at 0 K", "program": "dft", "known_error": "In our tests of r²SCAN on nine mostly stiff crystals without moments, the gap's dE/d ln V was on average 1.0 eV from the measured one and its dE/dP 7 meV per GPa, though a soft crystal's error per GPa can be many times that."}, "notes": ["Its molecules, chains or layers are only weakly bound to one another, so the modulus, and any slope per GPa, is rough.", "The slopes leave out spin–orbit coupling, which can change them.", "The remaining notes are on the crystal's structure and ground state.", "The gap in r²SCAN+rVV10 is typically 20 to 30% too narrow, by our tests."], "structure": {"cell": {"a": 9.093, "b": 3.841, "c": 13.016}, "sites": [["Ga", "4c", 0.0933, 0.25, 0.0738], ["Sb", "4c", 0.0237, 0.25, 0.6284], ["S", "4c", 0.0529, 0.25, 0.8974], ["S", "4c", 0.148, 0.25, 0.462], ["S", "4c", 0.277, 0.25, 0.1863]], "relaxed_in": "r²SCAN+rVV10", "starting_structure": "a guess, made by putting other elements into another crystal's structure, and relaxing or resizing it with learned potentials"}, "values": {"gap_slope_with_pressure_meV_per_GPa": -56.3, "gap_slope_with_log_volume_eV": 1.25, "least_direct_gap_slope_with_log_volume_eV": 1.83, "hydrostatic_bulk_modulus_GPa": 22.2}, "ground_state": {"method": "r²SCAN+rVV10", "program": "dft", "energy_above_hull_meV_per_atom": 33, "band_gap_eV": 1.65, "band_gap_with_spin_orbit_eV": 1.63, "magnetic_order": "none"}, "notes_on_the_results": {"notes": ["With 2% less and more volume (steps of 0.02 in ln V), and the shape and atoms relaxed, the pressure changes by +0.48 and −0.41 GPa, which is a bulk modulus of 22.2 GPa. Each 1% of volume changes a by 0.55%, b by 0.08% and c by 0.37%.", "The r²SCAN+rVV10 gap changes by −25 meV when squeezed and by +26 meV when stretched, so dE/d ln V is 1.25 eV and dE/dP is −56.3 meV per GPa.", "The least direct gap changes by −35 meV when squeezed and by +38 meV when stretched, so its dE/d ln V is 1.83 eV and its dE/dP is −82.3 meV per GPa."]}, "run_times": {"this_property": ["r²SCAN+rVV10 relaxation in a fixed cell, 8 runs (20 atoms, 84 k-points): from 11 s (1 step) to 34 s (7 steps) on 16 vCPUs (AMD EPYC), summing to 2.9 min.", "r²SCAN+rVV10 single point with band energies, 3 runs (20 atoms, 20 k-points, bands at 29 k-points): 9 to 11 s each on 16 vCPUs (AMD EPYC), summing to 30 s.", "Together these used 54 vCPU-minutes."]}}